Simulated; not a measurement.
{"title": "H* + H* → H₂(g), at two bonded surface atoms (Ga–H and N–H) on GaN(10-10), strained by −1.5% in its plane", "sort": "recombinative desorption", "process": "epitaxy on GaN from the vapour, or its doping, pretreatment or contamination", "equation": "H* + H* → H₂(g)", "surface": "GaN(10-10), strained by −1.5% in its plane: the unreconstructed m-plane. It is clean but for the reacting site. The site is two bonded surface atoms (Ga and N), which each bear H. In the equation, * marks a group on the surface.", "series": [{"series": "recombinative desorption, as the strain changes (reaction: H* + H* → H₂(g); crystal: GaN; face: (10-10); cover of the other sites: none; at two bonded surface atoms (Ga–H and N–H))", "what_changes": "the strain", "here": "strained by −1.5% in its plane"}, {"series": "recombinative desorption, as the reaction changes (crystal: GaN; face: (10-10); cover of the other sites: none; site: two bonded surface atoms; strain: strained by −1.5% in its plane)", "what_changes": "the reaction", "here": "H* + H* → H₂(g), at two bonded surface atoms (Ga–H and N–H)"}], "method": {"slab": "The slab has 6 atomic layers, and was built, before its strain, at the bulk's r²SCAN+rVV10 lattice constants. Its lowest two layers are held, as is the underside's ending of H. The top's reconstruction and cover were chosen, and weren't tested against others. For this record DFT relaxed all but the 48 held atoms of the slab's 114 (Ga₄₈N₄₈H₁₈), in a periodic cell of 12.52 by 10.19 Å at 90° (1.28 nm²) that is 22.5 Å high.", "dft": "Plane-wave PAW DFT in our DFT code, with a cutoff of 510 eV (around which the plane waves fade out), a 2×2 mesh of k-points shifted from Γ by 0.5 and 0.5 of a step, Gaussian smearing of 0.02 eV and a dipole correction. Each gas is one molecule in a box, at the same cutoff. Structures were converged on r²SCAN+rVV10's own forces, to 0.03 eV/Å unless a doubt says otherwise, by our optimiser, in which a learned potential only chooses the next point. Each energy is then a single point with a search for lower electronic states, magnetic ones included. The values in HSE06-D3(BJ), rev-vdW-DF2, RPBE and ωB97M-V are such single points on r²SCAN+rVV10's structures, and not those methods' own minima or saddles. RPBE has no dispersion term, so can put a state that dispersion binds, as it does a large adsorbed molecule, far too high.", "search": "Paths were searched with the potential PET-MAD (PET-MAD-S 1.6, learned from r²SCAN without spin), with D3(BJ) added. From 1 choice of reacting atoms it relaxed 95 poses with the bonds half made, tried to climb from 1 of them to saddles, and drove the bonds from 10 other starts, and found 10 paths, repeats included. One of the lowest paths was then tried in DFT. Each saddle has a negative curvature in DFT, and was followed down on both sides. A lower path, or another reaction altogether, may exist.", "zero_point_terms": "They are harmonic, from the vibrations of 8 atoms at and around the reacting bonds, with all the others held. Each is for r²SCAN+rVV10's own states, and needn't suit a method whose value is between others.", "warnings": "The optimiser's points go through the program's interface for dynamics, which can warn of a trajectory's energy whenever the search jumps to an unrelated structure. A real change of electronic state at a given structure shows against its single point, and is then listed as a doubt."}, "known_errors": ["This sort of step missed our check against measurements. Against 6 measured barriers to the desorption of H₂ from Si, Ge and diamond, and of HCl and HBr from Ge, with zero-point terms added and the lowest of our mechanisms for each, r²SCAN+rVV10 was off by 0.33 eV on average (15% of their mean size), and too high in 4. On the same structures the error was 0.34 eV (15%) in HSE06-D3(BJ), 0.43 eV (19%) in rev-vdW-DF2, 0.49 eV (21%) in RPBE. Of 8 differences over 0.3 eV between those cases, r²SCAN+rVV10 had the right sign in 8, and was off by 0.63 eV (39%) on average. Most of the references rest on desorption peaks with an assumed prefactor, and are uncertain by about 15%. The largest misses, on diamond, are each for one mechanism. ", "In 94 random steps of this kind, a second search with two to four times the tries found a path more than 0.1 eV lower, or one with no barrier, in 6, where barriers averaged 1.0 eV. Six slower ones hadn't ended, and neither search can find a mechanism that wasn't among its routes.", "On our structures, mostly of non-metals, VASP's single points repeated 133 of r²SCAN+rVV10's barriers to 0.008 eV on average (1% of their mean size), and 159 reaction energies to 0.012 eV (1%). A finer k-mesh moved such values by under 0.01 eV on average (under 1%), and by 0.17 eV at most.", "Energies are electronic ones, extrapolated to no smearing, with no zero-point, thermal or entropy terms and no spin–orbit coupling. They hold for this slab and coverage, and the slab's size wasn't varied for this case."], "reacting_bonds": {"site_and_mechanism": "the two groups join and leave", "bonds_to_form": ["H113–H114"], "bonds_to_break": ["Ga2–H113", "N6–H114"]}, "outcome": "One saddle was found on the path.", "values": [{"quantity": "barrier", "definition": "The energy of the saddle less that of the surface before the step.", "eV": {"r²SCAN+rVV10": 2.53, "HSE06-D3(BJ)": 2.58, "rev-vdW-DF2": 2.44, "RPBE": 2.45, "ωB97M-V": 2.73}, "agreement": "The slab's 4 methods with dispersion span 0.29 eV, or 11% of r²SCAN+rVV10's value.", "zero_point_term_to_add_eV": {"r²SCAN+rVV10": -0.16}}, {"quantity": "reverse barrier", "definition": "The energy of the saddle less that of the path's end.", "eV": {"r²SCAN+rVV10": 0.73, "HSE06-D3(BJ)": 0.72, "rev-vdW-DF2": 0.78, "RPBE": 0.8, "ωB97M-V": 0.86}, "agreement": "The slab's 4 methods with dispersion span 0.14 eV, or 19% of r²SCAN+rVV10's value.", "zero_point_term_to_add_eV": {"r²SCAN+rVV10": -0.02}}, {"quantity": "reaction energy", "definition": "The energy of the products apart less that of the surface before the step. It's negative where the step releases energy. The surface after is the lowest of 2 relaxed forms.", "eV": {"r²SCAN+rVV10": 1.98, "HSE06-D3(BJ)": 2.06, "rev-vdW-DF2": 1.78, "RPBE": 1.6, "ωB97M-V": 2.07}, "agreement": "The slab's 4 methods with dispersion agree on the sign, and span 0.29 eV, or 15% of r²SCAN+rVV10's value. RPBE, without dispersion, has the same sign as r²SCAN+rVV10.", "zero_point_term_to_add_eV": {"r²SCAN+rVV10": -0.24}}, {"quantity": "reaction energy before anything leaves", "definition": "The energy of the path's end less that of the surface before the step.", "eV": {"r²SCAN+rVV10": 1.8, "HSE06-D3(BJ)": 1.86, "rev-vdW-DF2": 1.67, "RPBE": 1.65, "ωB97M-V": 1.88}, "agreement": "The slab's 4 methods with dispersion agree on the sign, and span 0.21 eV, or 12% of r²SCAN+rVV10's value. RPBE, without dispersion, has the same sign as r²SCAN+rVV10.", "zero_point_term_to_add_eV": {"r²SCAN+rVV10": -0.13}}, {"quantity": "desorption energy of what leaves", "definition": "The energy of the products apart less that of the path's end. It includes the surface's relaxation afterwards, and no barrier to it was searched for.", "eV": {"r²SCAN+rVV10": 0.18, "HSE06-D3(BJ)": 0.2, "rev-vdW-DF2": 0.12, "RPBE": -0.05, "ωB97M-V": 0.19}, "agreement": "The slab's 4 methods with dispersion agree on the sign, and span 0.08 eV, or 44% of r²SCAN+rVV10's value. RPBE, without dispersion, has the opposite sign to r²SCAN+rVV10.", "zero_point_term_to_add_eV": {"r²SCAN+rVV10": -0.11}}], "rate_constants": {"about": "log₁₀ of rates in s⁻¹ over one saddle at one site, by harmonic transition-state theory. Each takes its method's energies, and r²SCAN+rVV10's quantum vibrations of the atoms that the zero-point terms cover, with those under 50 cm⁻¹ raised to that. The spread is that of the methods with dispersion. It isn't the whole error, since tunnelling, other paths, anharmonic motion and the other atoms' entropy are left out. None is given where a barrier is too low for the theory, or from a molecule that the method binds by under 3kT. They haven't been checked against measurements, and aren't rates of growth or etching.", "tables": [{"of": "From the surface before the step over the saddle.", "rates": [{"celsius": 700, "log10_per_second": {"r²SCAN+rVV10": 1.0, "HSE06-D3(BJ)": 0.7, "rev-vdW-DF2": 1.4, "RPBE": 1.4, "ωB97M-V": -0.1}, "spread_in_decades": 1.5}, {"celsius": 900, "log10_per_second": {"r²SCAN+rVV10": 3.1, "HSE06-D3(BJ)": 2.9, "rev-vdW-DF2": 3.5, "RPBE": 3.4, "ωB97M-V": 2.2}, "spread_in_decades": 1.3}, {"celsius": 1100, "log10_per_second": {"r²SCAN+rVV10": 4.6, "HSE06-D3(BJ)": 4.4, "rev-vdW-DF2": 4.9, "RPBE": 4.9, "ωB97M-V": 3.9}, "spread_in_decades": 1.0}]}]}, "states": {"about": "All of these are r²SCAN+rVV10's, unless a key names another method. An atom's number is its place in the cell, and a bonded neighbour is any atom within about 1.3 times the sum of the covalent radii, which at a saddle can be a mere contact. Energies count from the surface before the step, with any arriving gas far away. An imaginary wavenumber is from DFT's curvature along a direction that the optimiser's model gave, so its size is a lower limit. Stiff vibrations are the harmonic ones above 1300 cm⁻¹, of the atoms around the reacting bonds alone. A slab's gap and edges are those of the whole thin slab at its k-points, surface states and underside included, so they aren't the material's own. Those points omit Γ, so they can overstate even the slab's gap, and serve only to compare states. Where a molecule has no bound empty level, its LUMO is a state of its box. The dipole is the whole cell's, and is positive where its positive end is on top.", "in_order": [{"state": "the surface before the step", "is": "a minimum", "energy_eV": 0.0, "lengths_Å": {"H113–H114": 2.81, "Ga2–H113": 1.54, "N6–H114": 1.02}, "stiff_vibrations_per_cm": [1997, 3463], "bonded_neighbours_Å": {"Ga2": "H113 1.54, N22 1.96, N23 1.96, N6 1.97", "N6": "H114 1.02, Ga26 1.92, Ga27 1.92, Ga2 1.97", "H113": "Ga2 1.54", "H114": "N6 1.02"}, "bader_charges_e": {"Ga2": 1.52, "N6": -1.49, "H113": -0.38, "H114": 0.36}, "gap_eV": {"r²SCAN+rVV10": 2.79, "HSE06-D3(BJ)": 3.62}, "band_edges_from_the_vacuum_eV": {"r²SCAN+rVV10": {"highest_filled": -5.95, "lowest_empty": -3.16}, "HSE06-D3(BJ)": {"highest_filled": -6.37, "lowest_empty": -2.75}}, "dipole_e_Å": 0.15}, {"state": "the path's start", "is": "a minimum", "energy_eV": 0.0, "lengths_Å": {"H113–H114": 2.81, "Ga2–H113": 1.54, "N6–H114": 1.02}}, {"state": "the saddle", "is": "a saddle", "energy_eV": 2.53, "lengths_Å": {"H113–H114": 0.94, "Ga2–H113": 1.87, "N6–H114": 1.55}, "angles_deg": {"Ga2–H113–H114": 71, "N6–H114–H113": 147}, "imaginary_wavenumber_per_cm": 1223, "stiff_vibrations_per_cm": [1600, 1967], "bonded_neighbours_Å": {"Ga2": "H114 1.80, H113 1.87, N22 1.89, N23 1.89, N6 1.89", "N6": "Ga26 1.87, Ga27 1.87, Ga2 1.89", "H113": "H114 0.94, Ga2 1.87", "H114": "H113 0.94, Ga2 1.80"}, "bader_charges_e": {"Ga2": 1.65, "N6": -1.61, "H113": -0.32, "H114": 0.28}, "gap_eV": {"r²SCAN+rVV10": 2.77, "HSE06-D3(BJ)": 3.6}, "dipole_e_Å": 0.14}, {"state": "the path's end", "is": "a minimum", "energy_eV": 1.8, "lengths_Å": {"H113–H114": 0.76, "Ga2–H113": 2.36, "N6–H114": 3.22}, "stiff_vibrations_per_cm": [4102], "bonded_neighbours_Å": {"Ga2": "N6 1.81, N22 1.89, N23 1.89", "N6": "Ga2 1.81, Ga27 1.87, Ga26 1.87", "H113": "H114 0.76", "H114": "H113 0.76"}, "bader_charges_e": {"Ga2": 1.59, "N6": -1.6, "H113": 0.07, "H114": -0.06}, "gap_eV": {"r²SCAN+rVV10": 2.76, "HSE06-D3(BJ)": 3.6}, "dipole_e_Å": 0.21}, {"state": "the surface after the step", "is": "a minimum", "bonded_neighbours_Å": {"Ga2": "N6 1.80, N22 1.89, N23 1.89", "N6": "Ga2 1.80, Ga27 1.88, Ga26 1.88"}, "bader_charges_e": {"Ga2": 1.56, "N6": -1.58}, "gap_eV": {"r²SCAN+rVV10": 2.73, "HSE06-D3(BJ)": 3.57}, "band_edges_from_the_vacuum_eV": {"r²SCAN+rVV10": {"highest_filled": -6.0, "lowest_empty": -3.27}, "HSE06-D3(BJ)": {"highest_filled": -6.4, "lowest_empty": -2.84}}, "dipole_e_Å": 0.12}, {"state": "the leaving gas", "is": "a molecule of H₂", "lengths_Å": {"H113–H114": 0.74}, "stiff_vibrations_per_cm": [4430], "bonded_neighbours_Å": {"H113": "H114 0.74", "H114": "H113 0.74"}, "bader_charges_e": {"H113": 0.0, "H114": 0.0}, "homo_lumo_gap_eV": {"r²SCAN+rVV10": 10.91, "HSE06-D3(BJ)": 11.48}}]}, "structures": {"about": "Positions in Å of the reacting groups and the atoms that hold them, with the vacuum along +z. The slab is periodic in its plane, so two bonded atoms may be printed a cell apart. The minima and saddles are r²SCAN+rVV10's.", "the path's start": "Ga2 4.69 2.47 14.11; N6 4.69 4.43 13.94; N22 3.16 1.91 13.04; N23 6.23 1.91 13.03; Ga26 3.09 5.04 13.07; Ga27 6.29 5.04 13.07; H113 4.70 2.06 15.60; H114 4.70 4.78 14.90", "the saddle": "Ga2 4.69 2.58 13.79; N6 4.69 4.47 13.97; N22 3.12 1.88 13.03; N23 6.27 1.88 13.03; Ga26 3.13 5.05 13.12; Ga27 6.26 5.05 13.12; H113 4.69 2.76 15.66; H114 4.70 3.62 15.27", "the path's end": "Ga2 4.69 2.67 13.75; N6 4.69 4.47 14.00; N22 3.13 1.88 13.03; N23 6.25 1.88 13.03; Ga26 3.14 5.05 13.13; Ga27 6.25 5.05 13.13; H113 4.69 1.19 15.59; H114 4.69 1.88 15.91"}, "run_times": ["relaxations with the learned potential PET-MAD and D3(BJ) (114 atoms): 53 s on 8 vCPUs (AMD EPYC).", "search for the step's paths with the learned potential PET-MAD and D3(BJ) (114 atoms): 662 s on 16 vCPUs (AMD EPYC).", "r²SCAN+rVV10 relaxation in our DFT code, with the learned potential PET-MAD choosing the steps, 3 runs (112 to 114 atoms): 77 to 96 s each on 16 vCPUs (AMD EPYC, Intel Xeon).", "r²SCAN+rVV10 single point in our DFT code, with a search for lower electronic states, 7 runs (112 to 114 atoms): 91 to 228 s each on 16 vCPUs (AMD EPYC, Intel Xeon, Intel Xeon 6975P-C).", "r²SCAN+rVV10 search for saddles and their ends in our DFT code, with the learned potential PET-MAD choosing the steps (114 atoms): 898 s on 16 vCPUs (Intel Xeon).", "r²SCAN+rVV10 relaxation of a molecule in our DFT code, with the learned potential PET-MAD choosing the steps (2 atoms): 49 s on 8 vCPUs (Intel Xeon).", "r²SCAN+rVV10 single point of a molecule in our DFT code, with a search for lower electronic states (2 atoms): 38 s on 8 vCPUs (Intel Xeon).", "rev-vdW-DF2 single point of a molecule in our DFT code, with a search for lower electronic states (2 atoms): 25 s on 8 vCPUs (Intel Xeon).", "RPBE single point of a molecule in our DFT code, with a search for lower electronic states (2 atoms): 24 s on 8 vCPUs (Intel Xeon).", "HSE06-D3(BJ) single point of a molecule in our DFT code, with a search for lower electronic states (2 atoms): 42 s on 8 vCPUs (Intel Xeon).", "ωB97M-V single point of a molecule in our DFT code, with a search for lower electronic states (2 atoms): 110 s on 8 vCPUs (Intel Xeon).", "rev-vdW-DF2 single point in our DFT code, with a search for lower electronic states (114 atoms): 99 s on 16 vCPUs (AMD EPYC).", "RPBE single point in our DFT code, with a search for lower electronic states (114 atoms): 65 s on 16 vCPUs (AMD EPYC).", "HSE06-D3(BJ) single point in our DFT code, with a search for lower electronic states (114 atoms): 23 s on one H100.", "ωB97M-V single point in our DFT code, with a search for lower electronic states (114 atoms): 50 s on one H100.", "rev-vdW-DF2 single points on 3 structures in our DFT code, with a search for lower electronic states (114 atoms): 423 s on 16 vCPUs (Intel Xeon).", "RPBE single points on 3 structures in our DFT code, with a search for lower electronic states (114 atoms): 171 s on 16 vCPUs (AMD EPYC).", "HSE06-D3(BJ) single points on 3 structures in our DFT code, with a search for lower electronic states (114 atoms): 65 s on one H100.", "ωB97M-V single points on 3 structures in our DFT code, with a search for lower electronic states (114 atoms): 185 s on one H100.", "r²SCAN+rVV10 force constants by finite differences in our DFT code, 4 runs (112 to 114 atoms): 588 to 1,905 s each on 16 vCPUs (AMD EPYC, Intel Xeon).", "r²SCAN+rVV10 force constants by finite differences in our DFT code (2 atoms): 52 s on 8 vCPUs (Intel Xeon)."]}